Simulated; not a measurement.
{"formula": "Sr2SiS4", "space_group": "Pnma", "property": "spin–orbit splittings at the band edges", "method": {"name": "r²SCAN with spin–orbit coupling", "program": "dft", "known_error": "In our tests on 11 semiconductors with no atom heavier than tellurium, r²SCAN's split-off energies were typically 5% under the measured ones (in Carrier and Wei, arXiv:cond-mat/0403409), while its gaps are usually too narrow, and its spin splittings have had only one test against measurement (Sakano et al., arXiv:1205.3005)."}, "notes": ["The bands, and so the gap, were made self-consistent with spin–orbit coupling, with no atom moved.", "The crystal has an inversion, which with time reversal keeps every level twofold, so no band's spins are split.", "Coordinates of k are in the reciprocal axes of the conventional cell.", "The remaining notes are on the crystal's structure and ground state.", "The gap in r²SCAN is typically 20 to 30% too narrow, by our tests."], "caution": "The crystal's structure or ground state is in some doubt; see the notes after the results.", "values": {"r²SCAN_gap_without_the_coupling_eV": 3.47, "r²SCAN_gap_with_the_coupling_eV": 3.47, "valence_top_at": "Γ", "conduction_bottom_at": "near k = (0.35, 0, 0)", "valence_spin_splitting_meV": 0, "valence_spin_splitting_coefficient_α_eV_Å": 0, "conduction_spin_splitting_meV": 0, "conduction_spin_splitting_coefficient_α_eV_Å": 0}, "measured": ["Measured on Sr2SiS4 (monoclinic P21/m): band gap 4.35 eV (powder, diffuse reflectance).", "Measured on Sr2SiS4 (P21/m): optical gap 4.35 eV (roughly, the onset of absorption, at an unstated temperature, by diffuse reflectance, on a powder)."], "structure": {"cell": {"a": 8.485, "b": 6.669, "c": 12.085}, "sites": [["Sr", "4c", 0.0214, 0.25, 0.1713], ["Sr", "4c", 0.3764, 0.25, 0.9327], ["Si", "4c", 0.2765, 0.25, 0.5728], ["S", "4c", 0.0229, 0.25, 0.9139], ["S", "4c", 0.1933, 0.25, 0.4069], ["S", "8d", 0.1748, 0.506, 0.6456]], "relaxed_in": "r²SCAN", "starting_structure": "a calculated one from the Open Quantum Materials Database"}, "ground_state": {"method": "r²SCAN", "program": "dft", "energy_above_hull_meV_per_atom": 46, "magnetic_order": "none"}, "notes_on_the_results": {"notes": ["Without the coupling, neither edge is a threefold level that lies clear of the other bands, so no split-off energy is given.", "The remaining notes are on the crystal's structure and ground state.", "The crystal lies 46 meV per atom above another structure of this formula, one from the Materials Project in space group P2_1/m."]}, "run_times": {"this_property": ["r²SCAN+SOC single point with band energies (28 atoms, 18 k-points, with a search for the band edges over many further k-points): 46 s on 16 vCPUs (Intel Xeon)."]}}